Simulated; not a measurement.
{"formula": "Sr3Ga2P4", "space_group": "C2/c", "property": "point defect", "of": {"defect": "Sr on Ga's site"}, "method": {"name": "HSE06 supercell at one k-point, with the atoms held where r²SCAN left them after a search in PBEsol, and corrected for its size", "program": "VASP 6.6.1, with our DFT code for the band gap and the permittivities, and pydefect 0.10.1 for the correction", "known_error": "This sort of defect wasn't checked systematically, but donors' levels deeper than 0.1 eV were 0.3 eV from measured ones on average, and anion vacancies' 0.5 eV."}, "notes": ["Charges from +1 to −1 were calculated, in a supercell of 54 atoms whose images lie 10.2 Å apart. There, at one mean-value k-point, away from Γ, VASP relaxed nine defect structures with PBEsol, and then, with r²SCAN, the best at each charge that the defect held. A relaxation stops, often at its first step in the second functional, once it is predicted to gain under 4 meV more in the first or 8 meV in the second, and that gain is counted. One that runs out of steps may have up to 50 meV left. The size correction (after Kumagai and Oba) uses a static permittivity of 14.8 to 18.5 by axis.", "This Sr has no valence electron left to give once the defect's charge is −1, so at +1 the further holes are on the host's atoms. Only the nearest neighbours are listed, so longer bonds may be left out.", "The remaining notes are on the crystal's structure and ground state.", "The gap in r²SCAN is typically 20 to 30% too narrow, by our tests."], "caution": "The crystal's structure or ground state is in some doubt; see the notes after the results.", "values": {"host_band_gap_eV": 1.77, "stable_charges": [1, -1], "transition_levels": [{"charges": "+1/-1", "above_valence_band_eV": 0.5, "below_conduction_band_eV": 1.27}]}, "structure": {"cell": {"a": 13.201, "b": 10.219, "c": 6.661, "beta": 90.41}, "sites": [["Sr", "4e", 0, 0.1003, 0.25], ["Sr", "8f", 0.1235, 0.3712, 0.5393], ["Ga", "8f", 0.2037, 0.1205, 0.9174], ["P", "8f", 0.1194, 0.3231, 0.0224], ["P", "8f", 0.1581, 0.0817, 0.5757]], "relaxed_in": "r²SCAN", "starting_structure": "a calculated one from the Materials Project"}, "ground_state": {"method": "r²SCAN", "program": "our DFT code", "energy_above_hull_meV_per_atom": 0, "magnetic_order": "none"}, "notes_on_the_results": {"notes": ["VASP then ran HSE06 on four of the defect's structures and on the perfect cell, with the atoms held. Those are the states that were stable in r²SCAN or might become so, and the hybrid hasn't tested any other charge. The valence-band top is the perfect cell's highest level, moved by r²SCAN's step from its k-point to the true top, and the gap of 1.8 eV is HSE06's by our DFT code.", "As the Fermi level rises through the gap, the defect's charge goes from +1 to −1. (+1/−1) lies 0.50 eV above the valence-band top and 1.27 eV below the conduction-band bottom. It takes more than one electron at once (negative U), and there the charge 0 lies 0.37 eV higher.", "Counting from the valence-band top, the study from r²SCAN's energies, in the same gap, has (+1/−1) at 0.47 eV.", "At a charge of −1, it has 4 P at 2.78 to 2.81 Å and 1 Ga at 3.05 Å, where Ga had 4 P at 2.38 to 2.45 Å and 1 Ga at 3.11 Å. At a charge of +1, it has 4 P at 2.83 to 2.93 Å and 1 Ga at 3.17 Å, where Ga had 4 P at 2.38 to 2.45 Å and 1 Ga at 3.11 Å, and lies 0.6 Å off the site, and one P atom has moved 1.0 Å away from the defect's site, and two P have formed a bond of 2.26 Å.", "The remaining notes are on the crystal's structure and ground state.", "Learned potentials relaxed some other structures of this formula and put them higher, and DFT didn't calculate them, so one may still be lower."]}, "run_times": {"this_property": ["Our DFT code, r²SCAN single point (18 atoms, 24 k-points): 11 s on 4 vCPUs (AMD EPYC).", "Our DFT code, HSE06 single point with band energies (18 atoms, 36 k-points, bands at 4 k-points): 2.8 min on 32 vCPUs (AMD EPYC).", "Our DFT code, r²SCAN single point with band energies (18 atoms, 50 k-points, bands at 4 k-points): 15 s on 4 vCPUs (AMD EPYC).", "Our DFT code, r²SCAN DFPT Γ-point phonons, permittivity and Born charges with their ground state (18 atoms, 32 k-points, further k-points of its own for the field's response): 2.4 min on 16 vCPUs (AMD EPYC).", "pydefect, finite-size charge corrections, 15 runs: 2 to 4 s each on 4 vCPUs (AMD EPYC), summing to 42 s.", "Its runs, timed or not, include those on the perfect crystal, and the semilocal search for the defect's structures."]}}